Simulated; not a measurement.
{"formula": "Sc8IrCu2", "space_group": "C2/m", "property": "electric field gradients and quadrupole couplings", "method": {"name": "r²SCAN", "program": "dft", "known_error": "These runs use the DFT code's usual PAW data, as the ground state did."}, "notes": ["The gradients are for atoms at rest. Vzz is the tensor's principal value of largest size. A coupling is the size of eQVzz/h, for the isotope's tabulated quadrupole moment Q (Stone, IAEA, INDC(NDS)-0833, 2021). A site's number counts its element's sites in the structure's order.", "Spin–orbit coupling is left out, which can move the gradients at and beside Ir. In our tests it moved some heavy elements' by next to nothing, and Bi's in Bi₂Se₃ by over half.", "The gradients are those of the magnetic state, whose order, uneven filling of the orbitals or slight distortion can give a site a gradient or an asymmetry that the structure's symmetry forbids. Where it makes a site's atoms differ, the largest is given. An NQR line leaves out the hyperfine field of that order, which would split it."], "caution": "Some of these results are doubtful; see the notes after them.", "values": {"sites": {"Sc1": {"Vzz_1e21_V_per_m2": -2.78, "asymmetry": 0.92, "isotope": "45Sc", "quadrupole_coupling_size_MHz": 14.8, "highest_NQR_line_MHz": 2.88}, "Sc2": {"Vzz_1e21_V_per_m2": -3.15, "asymmetry": 0.17, "isotope": "45Sc", "quadrupole_coupling_size_MHz": 16.7, "highest_NQR_line_MHz": 3.58}, "Sc3": {"Vzz_1e21_V_per_m2": -1.38, "asymmetry": 0.09, "isotope": "45Sc", "quadrupole_coupling_size_MHz": 7.33, "highest_NQR_line_MHz": 1.57}, "Sc4": {"Vzz_1e21_V_per_m2": 2.09, "asymmetry": 0.47, "isotope": "45Sc", "quadrupole_coupling_size_MHz": 11.1, "highest_NQR_line_MHz": 2.33}, "Ir": {"Vzz_1e21_V_per_m2": -11.7, "asymmetry": 0.9, "Vzz_axis": "along b", "isotope": "191Ir", "quadrupole_coupling_size_MHz": 230, "highest_NQR_line_MHz": 130}, "Cu": {"Vzz_1e21_V_per_m2": -4.17, "asymmetry": 0.48, "isotope": "63Cu", "quadrupole_coupling_size_MHz": 22.2, "highest_NQR_line_MHz": 11.5}}}, "structure": {"cell": {"a": 15.841, "b": 4.745, "c": 6.261, "beta": 108.93}, "sites": [["Sc", "4i", 0.0939, 0, 0.4474], ["Sc", "4i", 0.1691, 0, 0.9756], ["Sc", "4i", 0.3052, 0, 0.6908], ["Sc", "4i", 0.4695, 0, 0.21], ["Ir", "2a", 0, 0, 0], ["Cu", "4i", 0.3184, 0, 0.2938]], "relaxed_in": "r²SCAN", "starting_structure": "a guess, made by putting other elements into a known structure and scaling its cell"}, "ground_state": {"method": "r²SCAN", "program": "dft", "energy_above_hull_meV_per_atom": 1, "magnetic_order": "antiferromagnetic", "kind_of_order_is_decided_in_this_method": false}, "notes_on_the_results": {"notes": ["By Löwdin's projections in the DFT code, Ir's d orbitals hold 8.10 electrons, and dxy + dx²−y² − (dxz + dyz)/2 − dz² is −0.05, with z along the axis of Vzz. These counts move charge from anions to cations, so they compare only between sites with like neighbours, and to about 0.03 electron. A positive imbalance makes Vzz more positive, but uneven p orbitals, which aren't counted, often outweigh it.", "The gradient at Ir is less sure than the known error says.", "At Sc1, Sc2, Sc3, Sc4 and Cu, a coarser mesh of k-points may change the gradient by up to a quarter, or by 0.04 × 10²¹ V/m² where it is small.", "Where the asymmetry is near 1, Vzz's sign and axis say little.", "The remaining notes are on the crystal's structure and ground state.", "The magnetic order is undecided, since the lowest states are too close to rank with confidence. Only some starts reach its moments, and DFT often gives such a metal moments that the real one lacks, so this one's may not be real."]}, "run_times": {"this_property": ["r²SCAN single point with electric field gradients (22 atoms, 480 k-points, spin-polarised): 4.7 min on 16 vCPUs (Intel Xeon).", "r²SCAN single point with electric field gradients on a coarser k-mesh as a check (22 atoms, 225 k-points, spin-polarised): 4.4 min on 16 vCPUs (Intel Xeon).", "r²SCAN single point (22 atoms, 225 k-points, spin-polarised): 2.2 min on 16 vCPUs (AMD EPYC).", "Together these used 3.0 vCPU-hours."]}}